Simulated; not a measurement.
{"formula": "V8Rh", "space_group": "I4/mmm", "property": "electric field gradients and quadrupole couplings", "method": {"name": "r²SCAN", "program": "dft", "known_error": "In our tests on 74 crystals, none a known magnet or with a U, 83 quadrupole couplings lay typically 10% from the measured ones, but small ones can be far off, and in four salts with nearly degenerate d orbitals Fe's Mössbauer splittings were mostly 1.6 to 3 times too large."}, "notes": ["The gradients are for atoms at rest. Vzz is the tensor's principal value of largest size. A coupling is the size of eQVzz/h, for the isotope's tabulated quadrupole moment Q (Stone, IAEA, INDC(NDS)-0833, 2021). A site's number counts its element's sites in the structure's order.", "The gradients are those of the magnetic state, whose order, uneven filling of the orbitals or slight distortion can give a site a gradient or an asymmetry that the structure's symmetry forbids. Where it makes a site's atoms differ, the largest is given. An NQR line leaves out the hyperfine field of that order, which would split it."], "caution": "Some of these results are doubtful; see the notes after them.", "structure": {"cell": {"a": 8.923, "c": 2.987}, "sites": [["V", "8h", 0.3307, 0.3307, 0], ["V", "8i", 0.3339, 0, 0], ["Rh", "2a", 0, 0, 0]], "relaxed_in": "r²SCAN", "starting_structure": "a calculated one from the Open Quantum Materials Database"}, "values": {"sites": {"V1": {"Vzz_1e21_V_per_m2": 0.02}, "V2": {"Vzz_1e21_V_per_m2": 1.72, "asymmetry": 0.38, "Vzz_axis": "at right angles to c", "isotope": "51V", "quadrupole_coupling_size_MHz": 2.16, "highest_NQR_line_MHz": 0.456}, "Rh": {"Vzz_1e21_V_per_m2": 8.4, "asymmetry": 0.0}}}, "ground_state": {"method": "r²SCAN", "program": "dft", "energy_above_hull_meV_per_atom": 2, "magnetic_order": "ferromagnetic", "kind_of_order_is_decided_in_this_method": false}, "notes_on_the_results": {"notes": ["At V1, a coarser mesh of k-points changes the gradient by 42%.", "By Löwdin's projections, V1's d orbitals hold 3.99 electrons, and dxy + dx²−y² − (dxz + dyz)/2 − dz² is −0.12, with z along the axis of Vzz; V2's d orbitals hold 4.04 electrons, and dxy + dx²−y² − (dxz + dyz)/2 − dz² is 0.00, with z along the axis of Vzz. These counts move charge from anions to cations, so they compare only between sites with like neighbours, and to about 0.03 electron. A positive imbalance makes Vzz more positive, but uneven p orbitals, which aren't counted, often outweigh it.", "At Rh, a coarser mesh of k-points may change the gradient by up to a quarter, or by 0.04 × 10²¹ V/m² where it is small.", "At V1 the asymmetry comes out as 0.07, with Vzz at right angles to c, and 51V's coupling and highest NQR line as 0.022 and 0.005 MHz. Only Vzz is given as a value, and it shows only that the gradient is near zero, since in a metal so small a one may be mostly the k-mesh's noise.", "The remaining notes are on the crystal's structure and ground state.", "The magnetic order is undecided, since the lowest states are too close to rank with confidence. DFT often gives a metal weak moments that the real one lacks, so this one's may not be real."]}, "run_times": {"this_property": ["r²SCAN single point with electric field gradients, 2 runs (9 atoms, spin-polarised): 43 s (1,500 k-points) and 1.9 min (3,645 k-points) on 16 vCPUs (AMD EPYC).", "r²SCAN single point (9 atoms, 768 k-points, spin-polarised): 2.0 min on 4 vCPUs (AMD EPYC).", "Together these used 50 vCPU-minutes."]}}